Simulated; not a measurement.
{"formula": "Rh2O3", "space_group": "Pbcn", "property": "relaxed structure and formation energy", "method": {"name": "r²SCAN", "program": "dft", "known_error": "On oxides and halides in our tests, it missed measured formation enthalpies by 0.07 eV per atom and volumes by 1% on average. Its competing phases and elements may have used any of our builds. Put on one zero, their energies agreed within 0.13 meV per atom in nine of ten, but about one magnetic run in fifty ended in another state."}, "notes": ["A learned potential took the relaxation's first steps, and DFT finished it. No distortion of lower symmetry was looked for, except any that an order of spins or orbitals brings, so the crystal may be unstable against one.", "The hull is built from a list of measured and predicted phases of these elements, in the same method. Most of those were relaxed by a learned potential and then loosely by DFT, which in a few left the potential's cell as it was.", "In our tests the cohesive energies of 22 transition metals missed by 0.4 eV per atom on average, and a compound carries its elements' errors in proportion.", "A label such as O1 counts that element's sites, in the structure's order.", "The measured crystal that matches it was made under high pressure, and may be only metastable at normal pressure.", "The formation energy is relative to fcc Rh and O₂ molecules."], "caution": "Some of these results are doubtful; see the notes after them.", "values": {"formation_energy_eV_per_atom": -0.894, "energy_above_hull_meV_per_atom": 0, "cohesive_energy_eV_per_atom": 4.77, "band_gap_eV": 0.98, "gap_is_direct": true, "least_direct_gap_eV": 0.98, "density_g_per_cm3": 8.31, "volume_Å3_per_atom": 10.15, "magnetic_order": "none", "dimensions_of_bonding": 3, "is_polar": false, "nearest_neighbours_Å": {"Rh–O": 1.99}, "neighbours": {"Rh": "6 O at 1.99 to 2.11 Å [RhO₆ octahedron, angles 79 to 110°]", "O1": "4 Rh (2 at 1.99 and 2 at 2.11 Å)", "O2": "4 Rh (1 at 2.03, 2 at 2.06 and 1 at 2.09 Å)"}, "shortest_distances_of_other_pairs_Å": {"Rh–Rh": 2.82}, "lowest_mixture_of_other_formulas": [{"formula": "RhO2", "space_group": "P4_2/mnm", "share_of_atoms": 0.9, "formation_energy_eV_per_atom": -0.956, "structure_is_from": "the Materials Project"}, {"formula": "Rh", "share_of_atoms": 0.1}], "energy_above_that_mixture_meV_per_atom": -33}, "measured": ["Measured at an unlisted temperature: a = 7.243 Å, b = 5.169 Å and c = 5.381 Å (Shannon and Prewitt, Journal of Solid State Chemistry 2, 134, 1970; COD 1544346). That crystal was made under high pressure. The relaxed volume is 0.7% larger. In the measured cell, the relaxed fractional coordinates put every atom within 0.03 Å of its measured place.", "Measured on Rh2O3 (I, R-3c): band gap 1.4 eV.", "Measured on Rh2O3 (III, Pbca): band gap 1.2 eV.", "Measured: density 8.36 g/cm³ (II, orthorhombic Pbna, 298 K, X-ray density).", "Measured: density 8.28 g/cm³ (high-pressure orthorhombic, directly measured density).", "Measured on Rh2O3 (phase not stated): formation enthalpy -383 kJ/mol, or -0.7939 eV/atom (298 K).", "Measured on Rh2O3 (phase not stated): formation enthalpy -383 kJ/mol (298 K).", "Measured on Rh2O3 (corundum, R-3c): optical gap 1.22 eV (298 K, indirect, reflectance)."], "structure": {"cell": {"a": 7.265, "b": 5.183, "c": 5.389}, "sites": [["Rh", "8d", 0.1063, 0.2497, 0.0308], ["O", "4c", 0, 0.5511, 0.25], ["O", "8d", 0.1512, 0.1062, 0.3872]], "relaxed_in": "r²SCAN", "before_relaxation": {"source": "a measured one from the Crystallography Open Database", "space_group": "Pbcn", "cell": {"a": 7.243, "b": 5.169, "c": 5.381}, "sites": [["Rh", "8d", 0.1058, 0.2498, 0.0312], ["O", "4c", 0, 0.5505, 0.25], ["O", "8d", 0.1506, 0.1037, 0.3839]]}}, "notes_on_the_results": {"notes": ["Through its 6 O, Rh shares a face with 1 Rh, edges with 2 Rh, and corners with 11 Rh (Rh–O–Rh 109 to 132°).", "Another structure of this formula, one from the Materials Project in space group Pbca, is level with the crystal, and its volume is about 2% larger.", "The relaxed crystal is itself among the listed phases, one from the Materials Project, and the Materials Project or the COD lists a sample in its space group.", "No moments survive from a start with parallel spins.", "The band gap is direct, at a point near k = (0, 0.17, 0). Here k is in the reciprocal axes of the conventional cell.", "In our tests on compounds of Rh, Ir, Pd, Pt or Au with oxygen or a halogen, so narrow a gap in r²SCAN was typically 45 to 65% narrower than HSE06's, which may itself be too wide."]}, "run_times": {"relaxation_and_ground_state": ["r²SCAN single point, 2 runs (20 atoms): 11 s (54 k-points, spin-polarised) and 32 s (200 k-points) on 4 vCPUs (Intel Xeon).", "r²SCAN relaxation (20 atoms, 54 k-points, 7 steps): 14 s on 4 vCPUs (Intel Xeon Platinum 8488C).", "r²SCAN single point with band energies, 3 runs (20 atoms, 120 k-points): from 10 s (bands at 15 k-points) to 38 s (bands at 139 k-points) on 4 vCPUs, summing to 60 s.", "Together these used 7.8 vCPU-minutes."]}}